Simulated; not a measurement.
{"material": "amorphous Si₆₇Ba₃₃ oxide", "family": "silicate glasses and oxynitrides", "design": {"base": "Si", "second": "Ba", "second_percent": 33, "third": null, "third_percent": 0, "fourth": null, "fourth_percent": 0, "nitrogen": 0}, "nominal_atomic_percent": {"Ba": 12.36, "O": 62.55, "Si": 25.09}, "method": "The learned potential PET-MAD-S 1.6 cooled 6 melts of about 100 atoms (starting temperature 4000 to 4300 K) at 88 to 95 K/ps, with its pressure corrected to DFT's, to 45% of their starting temperature, and then to 300 K in a few ps. r²SCAN+rVV10 then relaxed each glass's atoms and volume at 0 K. Springs kept the hot anions from pairing. So fast a quench leaves more disorder than a real glass has, and the composition may really crystallise or unmix. VASP then calculated the cells in r²SCAN+rVV10 at one k-point, without spin. A cell counts as relaxed if no force is over 0.15 eV/Å. A learned potential proposes how the ions follow a strain or a field, and directions in which it slides are pinned. That can leave one cell's modulus a fifth too high. The moduli are Voigt's averages, an upper bound. Neighbours are counted within 1.32 times the cation's usual distance to its three nearest anions, and their means are over the cations. The mean bond length averages each kind of bond's median. The formation energy is from the elements' crystals and molecules, whose runs had their own cutoff and k-meshes, with no correction. The electrons' responses are plain r²SCAN's. The spectrum is of independent electrons on a finer mesh, with the empty bands raised by HSE06's shift. Tauc's line is fitted where α is 30,000 to 200,000 per cm, and no gap is given where it ends well below the cells' lowest transitions. The index is at 633 nm, from ε∞ in a finite field, with that spectrum's dispersion.", "check_against_measurements": {"summary": "Against measurements on dense films and bulk glasses of oxides and oxynitrides, this method's mean error, and its root-mean-square error in a change, were: density 1% low and 5% (45 cases); Young's modulus 18% low and 21% (29 cases); index 1% high and 3% (34 cases); dielectric constant κ 3% low and 37% (76 cases); Tauc gap 13% low and 23% (31 cases, and 1 with no value). Over amorphous materials of all sorts, they were 1% high and 2% for 50 bond lengths, and 1% high and 13% for 53 coordination numbers. No formation energy or thermal conductivity was compared.", "properties": {"density": {"bar": "met", "least_change_taken_as_resolved": "12%"}, "Young's modulus": {"bar": "missed, with an error in a change of 21% (23% among films), against a bar of 11% and 64% for predicting no change", "least_change_taken_as_resolved": "26%"}, "refractive index": {"bar": "missed, with an error in a change of 4.1% among films, against a bar of 3.5% and 19% for predicting no change", "least_change_taken_as_resolved": "7%"}, "dielectric constant κ": {"bar": "missed, with an error in a change of 37% (45% among films), against a bar of 15% and 90% for predicting no change", "least_change_taken_as_resolved": "57%"}, "Tauc gap": {"bar": "missed, with an error in a change of 23%, against a bar of 9% and 39% for predicting no change", "least_change_taken_as_resolved": "26%"}, "mean bond length": {"bar": "missed, with an error in a change of 2.7% among films, against a bar of 2% and 22% for predicting no change", "least_change_taken_as_resolved": "4%"}, "mean coordination number": {"bar": "missed, with an error in a change of 13% (15% among films), against a bar of 10% and 69% for predicting no change", "least_change_taken_as_resolved": "17%"}}}, "density_g_per_cm3": {"mean": 3.705, "standard_error": 0.035, "cells": 6}, "youngs_modulus_gpa": {"mean": 58.799, "standard_error": 2.104, "cells": 6}, "refractive_index": {"mean": 1.633, "standard_error": 0.005, "cells": 4}, "static_dielectric_constant": {"mean": 8.477, "standard_error": 0.104, "cells": 4}, "tauc_gap_ev": {"mean": 6.129, "standard_error": 0.051, "cells": 4}, "mean_coordination": {"mean": 5.25, "standard_error": 0.053, "cells": 6}, "mean_bond_length_angstrom": {"mean": 2.212, "standard_error": 0.012, "cells": 6}, "formation_energy_ev_per_atom": {"mean": -3.134, "standard_error": 0.004, "cells": 6}, "reuss_lower_bound_on_youngs_modulus_gpa": 52.078, "neighbours": {"Ba": {"O": {"number": 7.73, "median_distance_angstrom": 2.826}}, "O": {"Ba": {"number": 1.529, "median_distance_angstrom": 2.826}, "Si": {"number": 1.615, "median_distance_angstrom": 1.631}}, "Si": {"O": {"number": 4.027, "median_distance_angstrom": 1.631}}}, "spectrum": {"note": "Near and below the gap it includes the defect states that so fast a quench leaves.", "photon_energy_ev": [5.1, 5.6, 6.1, 6.6, 7.1, 7.6, 8.1, 8.6, 9.1], "epsilon_2": [0.0, 0.004, 0.027, 0.097, 0.251, 0.487, 0.853, 1.323, 1.778]}, "notes_on_the_results": {"remarks": ["HSE06's highest filled and lowest empty levels at Γ, which may be a defect's, lie 5.56, 5.42, 5.16, 5.57 eV apart in the cells. It puts the six levels on each side of the gap 1.08 eV further apart, on average, than r²SCAN does.", "Tauc's line is fitted to the cells' mean r²SCAN spectrum of independent electrons, raised by that much, where α is 30,000 to 200,000 cm⁻¹. α first reaches 10,000 cm⁻¹ at 6.40 eV and 100,000 cm⁻¹ at 7.65 eV.", "The cells' own indices are 1.634, 1.641, 1.640, 1.617, and those cells' mean density is 3.717 g/cm³."]}, "run_times": ["melt and quench on the learned potential PET-MAD-S 1.6 (with VASP's single points, to correct its pressure), 5 runs (99 to 101 atoms): 7,138 to 9,799 s each on 4 vCPUs (AMD EPYC).", "r²SCAN+rVV10 relaxation in VASP, 6 runs (99 to 101 atoms): 345 to 860 s each on 16 vCPUs (AMD EPYC, Intel Xeon).", "r²SCAN response to a field in VASP, 4 runs (99 to 101 atoms): 882 to 2,048 s each on 16 vCPUs (AMD EPYC, Intel Xeon).", "r²SCAN+rVV10 force constants in VASP, 4 runs (99 to 101 atoms): 624 to 961 s each on 16 vCPUs (AMD EPYC, Intel Xeon).", "r²SCAN+rVV10 elastic constants in VASP, 6 runs (99 to 101 atoms): 666 to 1,556 s each on 16 vCPUs (AMD EPYC, Intel Xeon).", "HSE06 levels in VASP, 4 runs (99 to 101 atoms): 174 to 267 s each on 16 vCPUs (AMD EPYC, Intel Xeon).", "r²SCAN optical spectrum in VASP, 4 runs (99 to 101 atoms): 443 to 633 s each on 16 vCPUs (AMD EPYC, Intel Xeon).", "melt and quench on the learned potential PET-MAD-S 1.6 (101 atoms): 3,402 s on 4 vCPUs (Intel Xeon)."]}